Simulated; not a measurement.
{"formula": "Mo3Mn3B4", "space_group": "Amm2", "property": "Bader charges", "method": {"name": "r²SCAN, with Bader's analysis of the density", "program": "our DFT code", "known_error": "In our tests on over 100 crystals, our DFT code's and VASP's mean charges of an element differed by 0.01 e in the median, and by about 0.3 e at most, in perchlorates, where our DFT code's match a calculation with all the electrons."}, "notes": ["Sites are numbered by element in the order of the structure's list, and are given only where an element's atoms differ by 0.05 e or more.", "A Bader charge is not an oxidation state: in a salt it's usually smaller, and in an alloy it also counts how the atoms share the space.", "Our own script averages the atoms' charges, and gives any maximum of the density on a bond between two like atoms of a non-metal or metalloid to those atoms.", "Electrons between the atoms, as in an electride, count as an atom's unless the density has a maximum there.", "The remaining notes are on the crystal's structure and ground state.", "r²SCAN can give a metal moments that are too large, or that the real one lacks, and can choose the wrong order."], "caution": "The crystal's structure or ground state is in some doubt; see the notes after the results.", "structure": {"cell": {"a": 3.133, "b": 8.129, "c": 8.062}, "sites": [["Mo", "2a", 0, 0, 0], ["Mo", "4d", 0, 0.1765, 0.3273], ["Mn", "2a", 0, 0, 0.6483], ["Mn", "4e", 0.5, 0.2466, 0.5776], ["B", "2b", 0.5, 0, 0.2143], ["B", "2b", 0.5, 0, 0.4469], ["B", "4e", 0.5, 0.1102, 0.8176]], "relaxed_in": "r²SCAN", "starting_structure": "a calculated one from the Materials Project"}, "values": {"mean_charges_e": {"Mo": 0.71, "Mn": 0.5, "B": -0.91}, "charges_of_unlike_sites_e": {"Mn1": 0.66, "Mn2": 0.42, "B1": -0.95, "B2": -0.89, "B3": -0.9}, "mean_basin_volumes_Å3": {"Mo": 12.6, "Mn": 9.9, "B": 8.8}}, "ground_state": {"method": "r²SCAN", "program": "our DFT code", "energy_above_hull_meV_per_atom": 25, "magnetic_order": "antiferromagnetic", "kind_of_order_is_decided_in_this_method": false}, "notes_on_the_results": {"notes": ["The remaining notes are on the crystal's structure and ground state.", "The magnetic order is undecided, since the lowest states are too close to rank with confidence."]}, "run_times": {"this_property": ["Our DFT code, r²SCAN single point with Bader charges (20 atoms, 396 k-points, spin-polarised): 80 s on 16 vCPUs (AMD EPYC)."]}}